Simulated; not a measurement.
{"formula": "Ag3CuS2", "space_group": "I4_1/amd", "property": "relaxed structure and ground state", "method": {"name": "HSEsol", "program": "dft", "in_general": "The crystal is relaxed with density functional theory in a plane-wave PAW code, using HSEsol, a hybrid of PBEsol with a quarter of exact exchange at short range, with spin. DFT starts from a learned potential's guess (PET-MAD or PET-OMat) where that lies near the starting structure, and from the starting structure too where the guess goes far. A few collinear magnetic orders are tried wherever a moment survives, and the relaxation keeps the starting symmetry unless such an order lowers it. All this is at 0 K, for perfectly ordered crystals, without zero-point energy, spin–orbit coupling, a Hubbard U or long-range dispersion forces. Here r²SCAN relaxes each crystal first and searches its magnetic orders. HSEsol then relaxes it again on a coarser k-mesh, and its energy is corrected to the usual mesh by the change that r²SCAN shows between the two. In HSE06, where we tested it, that leaves an error of about 2 meV per atom in an insulator, and up to 20 in a metal. Where both functionals give a crystal no moments and a gap of over 0.15 eV, and r²SCAN shows that the coarser mesh displaces its structure, that is corrected in the same way.", "caveats": ["HSEsol keeps HSE06's screening length, which HSE06's authors chose partly by its agreement with 13 solids' measured band gaps, and this crystal may have been among them."]}, "values": {"volume_Å3_per_atom": 17.71, "density_g_per_cm3": 7.05, "formation_energy_eV_per_atom": -0.146, "band_gap_eV": 0.9, "least_direct_gap_eV": 0.9, "magnetic_order": "none"}, "structure": {"origin_choice": 2, "cell": {"a": 8.474, "c": 11.84}, "sites": [["Ag", "8c", 0, 0, 0], ["Ag", "16g", 0.3129, 0.5629, 0.875], ["Cu", "8e", 0, 0.25, 0.222], ["S", "16h", 0, -0.0042, 0.2151]], "relaxed_in": "HSEsol", "starting_structure": "a measured one from the Crystallography Open Database", "before_relaxation": {"space_group": "I4_1/amd", "origin_choice": 2, "cell": {"a": 8.671, "c": 11.757}, "sites": [["Ag", "8c", 0, 0, 0], ["Ag", "16g", 0.3119, 0.5619, 0.875], ["Cu", "8e", 0, 0.25, 0.2153], ["S", "16h", 0, 0.001, 0.2125]]}}, "measured": ["Measured at an unlisted temperature: a = 8.671 Å and c = 11.757 Å (Baker et al., Australian Journal of Chemistry, 1992; COD 9012598). The relaxed volume is 3.8% smaller. In the measured cell, the relaxed fractional coordinates put every atom within 0.08 Å of its measured place."], "notes_on_the_results": {"notes": ["Relaxed Ag₃CuS₂: space group I4_1/amd, 24 atoms in the primitive cell, 17.71 Å³ per atom, 7.05 g/cm³", "Neighbours: Ag1 has 6 S (2 at 2.55 and 4 at 3.00 Å, the nearest two 180° apart) and 4 Ag at 3.08 Å [AgS₆ octahedron, uneven bonds, angles 82 to 98°]. Ag2 has 4 S (2 at 2.53 and 2 at 2.91 Å, the nearest two 147° apart), 2 Cu at 2.88 Å and 6 Ag (2 at 3.08, 2 at 3.15 and 2 at 3.17 Å). Cu has 2 S at 2.16 Å (176° apart) and 4 Ag at 2.88 Å. S has 1 Cu at 2.16 Å and 7 Ag (3 at 2.53 to 2.55 and 4 at 2.91 to 3.00 Å). The shortest Cu–Cu distance is 3.62 Å.", "Formation energy: −0.146 eV per atom, from fcc Ag (space group Fm-3m), fcc Cu (space group Fm-3m) and orthorhombic S₈ (space group Fddd).", "Magnetism: no moments. No lower state with moments came from a search in r²SCAN, or from a start with high spins in HSEsol.", "r²SCAN had relaxed the crystal to 18.32 Å³ per atom.", "Band gap (HSEsol): 0.90 eV, direct, at Γ. On this structure r²SCAN's gap is 0.51 eV, and direct."]}, "run_times": {"this_calculation": ["r²SCAN single point, 5 runs (24 atoms): from 7 s (3×3×3 k-mesh) to 37 s (128 k-points) on 4 vCPUs (AMD EPYC), summing to 1.9 min.", "r²SCAN relaxation (24 atoms, 75 k-points, 7 steps): 22 s on 16 vCPUs (AMD EPYC).", "HSEsol single point, 4 runs (24 atoms, 3×3×3 k-mesh): from 55 s to 2.8 min (spin-polarised) on 32 vCPUs, summing to 7.9 min.", "HSEsol single point (24 atoms, 75 k-points): 2.0 min on 16 vCPUs (AMD EPYC).", "PBEsol+U single point (24 atoms, 2×2×2 k-mesh, spin-polarised): 7 s on 4 vCPUs (AMD EPYC).", "HSEsol relaxation (24 atoms, 3×3×3 k-mesh, 7 steps): 12 min on 32 vCPUs (Intel Xeon).", "r²SCAN single point with band energies (24 atoms, 75 k-points, bands at 59 k-points): 12 s on 16 vCPUs (AMD EPYC).", "r²SCAN single point with band energies (24 atoms, 75 k-points, bands at 3 k-points): 12 s on 4 vCPUs (AMD EPYC).", "HSEsol single point with band energies (24 atoms, 75 k-points, bands at 1 k-point): 4.1 min on 32 vCPUs (Intel Xeon).", "Together these used 13 vCPU-hours."]}}